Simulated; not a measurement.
{"series": "Fluorite oxides with 1 Al on cation sites and 1 H on anion sites, in a cell of 32 formula units, stress-free", "what_changes": "the host", "about": "These values are gathered from the members' own records, and the series may have further members that aren't given here. A pair of members is compared in the methods that have both. The methods disagree on it if two put it in opposite orders, each by more than any stated margin, and it's otherwise too close to tell if one is within that margin. Signs are counted likewise. A percentage is null where the mean size is within the margin. Agreement between methods doesn't show that they're right.", "quantities": [{"quantity": "the monoclinic (P2₁/c) phase's energy over the polar phase's, in meV per formula unit", "methods_and_checks": ["DFT, from structures that the learned potential PET-MAD proposed. Each semilocal functional has its own relaxations, and any other method is a single point on those of r²SCAN+rVV10. The nearest checks against measurements follow, for r²SCAN+rVV10. The tetragonal phase's energy over the monoclinic's at 0 K, against the heats of that change in hot HfO2 and ZrO2: 28% too high on 2 values (mark 30%); the change is 98% off. This missed our marks. Whether the dopants with which one lab found a high remanent polarisation (Y, La, Sr, Ba, Nd, Sm and Er) favour polar over monoclinic HfO2, at 6.25%, more than those with a low one (Al, Ga, In, Mg, Co and Ni): 42 of 42 pairs go the right way. This met our marks. The order within either group wasn't tested. Which way HfO2's phases move with more Y, Sr, Ba, Mg or Ce, against experiment: 5 of 6 go the right way. This met our marks. The wrong one is Mg's."], "members": [{"member": "Hf0.5Zr0.5O2", "r²SCAN+rVV10": -33.5, "r²SCAN": -51.8, "PBEsol": -51.0, "LDA": -38.3, "HSE06": -64.3}, {"member": "HfO2", "r²SCAN+rVV10": -38.0, "r²SCAN": -56.7, "PBEsol": -54.8, "LDA": -43.4, "HSE06": -66.7}, {"member": "ZrO2", "r²SCAN+rVV10": -28.1, "r²SCAN": -45.9, "PBEsol": -46.8, "LDA": -33.3, "HSE06": -60.3}], "agreement": {"margin": 2.0, "all methods": {"on_each_member's_sign": {"agree": 3, "disagree": 0}, "on_each_pair's_order": {"agree": 3, "disagree": 0}}, "r²SCAN against r²SCAN+rVV10": {"on_each_member's_sign": {"agree": 3, "disagree": 0}, "on_each_pair's_order": {"agree": 3, "disagree": 0}, "mean_difference": -18.3, "mean_absolute_difference_as_percent_of_the_mean_size": 55.0, "mean_absolute_difference_in_changes_between_members_as_percent_of_their_mean_size": 9.1}, "PBEsol against r²SCAN+rVV10": {"on_each_member's_sign": {"agree": 3, "disagree": 0}, "on_each_pair's_order": {"agree": 3, "disagree": 0}, "mean_difference": -17.7, "mean_absolute_difference_as_percent_of_the_mean_size": 53.2, "mean_absolute_difference_in_changes_between_members_as_percent_of_their_mean_size": 19.2}, "LDA against r²SCAN+rVV10": {"on_each_member's_sign": {"agree": 3, "disagree": 0}, "on_each_pair's_order": {"agree": 3, "disagree": 0}, "mean_difference": -5.13, "mean_absolute_difference_as_percent_of_the_mean_size": 15.5, "mean_absolute_difference_in_changes_between_members_as_percent_of_their_mean_size": 6.1}, "HSE06 against r²SCAN+rVV10": {"on_each_member's_sign": {"agree": 3, "disagree": 0}, "on_each_pair's_order": {"agree": 3, "disagree": 0}, "mean_difference": -30.6, "mean_absolute_difference_as_percent_of_the_mean_size": 92.1, "mean_absolute_difference_in_changes_between_members_as_percent_of_their_mean_size": 35.4}}}, {"quantity": "the tetragonal (P4₂/nmc) phase's energy over the polar phase's, in meV per formula unit", "methods_and_checks": ["DFT, from structures that the learned potential PET-MAD proposed. Each semilocal functional has its own relaxations, and any other method is a single point on those of r²SCAN+rVV10. The nearest checks against measurements follow, for r²SCAN+rVV10. The tetragonal phase's energy over the monoclinic's at 0 K, against the heats of that change in hot HfO2 and ZrO2: 28% too high on 2 values (mark 30%); the change is 98% off. This missed our marks. Whether the dopants with which one lab found a high remanent polarisation (Y, La, Sr, Ba, Nd, Sm and Er) favour polar over monoclinic HfO2, at 6.25%, more than those with a low one (Al, Ga, In, Mg, Co and Ni): 42 of 42 pairs go the right way. This met our marks. The order within either group wasn't tested. Which way HfO2's phases move with more Y, Sr, Ba, Mg or Ce, against experiment: 5 of 6 go the right way. This met our marks. The wrong one is Mg's."], "members": [{"member": "Hf0.5Zr0.5O2", "r²SCAN+rVV10": 38.4, "r²SCAN": 39.7, "PBEsol": 37.0, "LDA": 25.0, "HSE06": 38.1}, {"member": "HfO2", "note": "Its own record lists a doubt. The cell that is listed as tetragonal is so only on average. It has distorted with the cell's own period, and only 45% of the Hf and Zr that could have eight bonds keep them. An undistorted tetragonal phase would lie higher.", "r²SCAN+rVV10": 58.8, "r²SCAN": 54.4, "PBEsol": 52.6, "LDA": 53.2, "HSE06": 48.2}, {"member": "ZrO2", "r²SCAN+rVV10": 14.7, "r²SCAN": 18.2, "PBEsol": 15.2, "LDA": -1.9, "HSE06": 19.3}], "agreement": {"margin": 2.0, "all methods": {"on_each_member's_sign": {"agree": 2, "disagree": 0, "too_close_to_tell": 1}, "on_each_pair's_order": {"agree": 3, "disagree": 0}}, "r²SCAN against r²SCAN+rVV10": {"on_each_member's_sign": {"agree": 3, "disagree": 0}, "on_each_pair's_order": {"agree": 3, "disagree": 0}, "mean_difference": 0.133, "mean_absolute_difference_as_percent_of_the_mean_size": 8.2, "mean_absolute_difference_in_changes_between_members_as_percent_of_their_mean_size": 17.9}, "PBEsol against r²SCAN+rVV10": {"on_each_member's_sign": {"agree": 3, "disagree": 0}, "on_each_pair's_order": {"agree": 3, "disagree": 0}, "mean_difference": -2.37, "mean_absolute_difference_as_percent_of_the_mean_size": 7.2, "mean_absolute_difference_in_changes_between_members_as_percent_of_their_mean_size": 15.2}, "LDA against r²SCAN+rVV10": {"on_each_member's_sign": {"agree": 2, "disagree": 0, "too_close_to_tell": 1}, "on_each_pair's_order": {"agree": 3, "disagree": 0}, "mean_difference": -11.9, "mean_absolute_difference_as_percent_of_the_mean_size": 31.8, "mean_absolute_difference_in_changes_between_members_as_percent_of_their_mean_size": 24.9}, "HSE06 against r²SCAN+rVV10": {"on_each_member's_sign": {"agree": 3, "disagree": 0}, "on_each_pair's_order": {"agree": 3, "disagree": 0}, "mean_difference": -2.1, "mean_absolute_difference_as_percent_of_the_mean_size": 13.9, "mean_absolute_difference_in_changes_between_members_as_percent_of_their_mean_size": 34.5}}}, {"quantity": "the polar phase's gap, in eV", "methods_and_checks": ["DFT, from structures that the learned potential PET-MAD proposed. Each semilocal functional has its own relaxations, and any other method is a single point on those of r²SCAN+rVV10. The gap counts a defect's level. The nearest checks against measurements follow. The HSE06 gap, against a film of Hf0.5Zr0.5O2: 6% too high on 1 value (mark 10%). This met our marks."], "members": [{"member": "Hf0.5Zr0.5O2", "r²SCAN+rVV10": 4.47, "r²SCAN": 4.48, "PBEsol": 3.95, "LDA": 3.95, "HSE06": 5.61}, {"member": "HfO2", "r²SCAN+rVV10": 4.73, "r²SCAN": 4.73, "PBEsol": 4.17, "LDA": 4.16, "HSE06": 5.88}, {"member": "ZrO2", "r²SCAN+rVV10": 4.21, "r²SCAN": 4.21, "PBEsol": 3.7, "LDA": 3.72, "HSE06": 5.31}], "agreement": {"margin": 0.03, "all methods": {"on_each_member's_sign": {"agree": 3, "disagree": 0}, "on_each_pair's_order": {"agree": 3, "disagree": 0}}, "r²SCAN against r²SCAN+rVV10": {"on_each_member's_sign": {"agree": 3, "disagree": 0}, "on_each_pair's_order": {"agree": 3, "disagree": 0}, "mean_difference": 0.00333, "mean_absolute_difference_as_percent_of_the_mean_size": 0.1, "mean_absolute_difference_in_changes_between_members_as_percent_of_their_mean_size": 1.9}, "PBEsol against r²SCAN+rVV10": {"on_each_member's_sign": {"agree": 3, "disagree": 0}, "on_each_pair's_order": {"agree": 3, "disagree": 0}, "mean_difference": -0.53, "mean_absolute_difference_as_percent_of_the_mean_size": 11.9, "mean_absolute_difference_in_changes_between_members_as_percent_of_their_mean_size": 9.6}, "LDA against r²SCAN+rVV10": {"on_each_member's_sign": {"agree": 3, "disagree": 0}, "on_each_pair's_order": {"agree": 3, "disagree": 0}, "mean_difference": -0.527, "mean_absolute_difference_as_percent_of_the_mean_size": 11.8, "mean_absolute_difference_in_changes_between_members_as_percent_of_their_mean_size": 15.4}, "HSE06 against r²SCAN+rVV10": {"on_each_member's_sign": {"agree": 3, "disagree": 0}, "on_each_pair's_order": {"agree": 3, "disagree": 0}, "mean_difference": 1.13, "mean_absolute_difference_as_percent_of_the_mean_size": 25.3, "mean_absolute_difference_in_changes_between_members_as_percent_of_their_mean_size": 9.6}}}, {"quantity": "the barrier to uniform reversal by the tetragonal structure, in meV per formula unit", "methods_and_checks": ["DFT, from structures that the learned potential PET-MAD proposed. Each semilocal functional has its own relaxations, and any other method is a single point on those of r²SCAN+rVV10. A barrier is its top over the starting state, so it leaves out the larger climb from any lower structure on the way. Barriers have no measured values. The nearest checks against measurements follow, for r²SCAN+rVV10. The steepest slope of a uniform reversal's energy against its polarisation, on the route where it's least, against the coercive fields along c of (111) HfO2 films with Ce, Y or Zr: 7.7 times as large on 5 values (mark 50%). This missed our marks. Films switch by nuclei and moving walls."], "members": [{"member": "Hf0.5Zr0.5O2", "r²SCAN+rVV10": 52.6, "r²SCAN": 50.1, "PBEsol": 51.2, "LDA": 51.1, "HSE06": 47.8}, {"member": "HfO2", "r²SCAN+rVV10": 79.0, "r²SCAN": 74.3, "PBEsol": 74.8, "LDA": 77.4, "HSE06": 69.8}, {"member": "ZrO2", "r²SCAN+rVV10": 37.3, "r²SCAN": 34.9, "PBEsol": 37.6, "LDA": 37.0, "HSE06": 34.3}], "agreement": {"margin": 2.0, "all methods": {"on_each_member's_sign": {"agree": 3, "disagree": 0}, "on_each_pair's_order": {"agree": 3, "disagree": 0}}, "r²SCAN against r²SCAN+rVV10": {"on_each_member's_sign": {"agree": 3, "disagree": 0}, "on_each_pair's_order": {"agree": 3, "disagree": 0}, "mean_difference": -3.2, "mean_absolute_difference_as_percent_of_the_mean_size": 5.7, "mean_absolute_difference_in_changes_between_members_as_percent_of_their_mean_size": 5.5}, "PBEsol against r²SCAN+rVV10": {"on_each_member's_sign": {"agree": 3, "disagree": 0}, "on_each_pair's_order": {"agree": 3, "disagree": 0}, "mean_difference": -1.77, "mean_absolute_difference_as_percent_of_the_mean_size": 3.5, "mean_absolute_difference_in_changes_between_members_as_percent_of_their_mean_size": 10.8}, "LDA against r²SCAN+rVV10": {"on_each_member's_sign": {"agree": 3, "disagree": 0}, "on_each_pair's_order": {"agree": 3, "disagree": 0}, "mean_difference": -1.13, "mean_absolute_difference_as_percent_of_the_mean_size": 2.0, "mean_absolute_difference_in_changes_between_members_as_percent_of_their_mean_size": 3.1}, "HSE06 against r²SCAN+rVV10": {"on_each_member's_sign": {"agree": 3, "disagree": 0}, "on_each_pair's_order": {"agree": 3, "disagree": 0}, "mean_difference": -5.67, "mean_absolute_difference_as_percent_of_the_mean_size": 10.1, "mean_absolute_difference_in_changes_between_members_as_percent_of_their_mean_size": 14.9}}}, {"quantity": "the barrier to uniform reversal across the cation planes, in meV per formula unit", "methods_and_checks": ["DFT, from structures that the learned potential PET-MAD proposed. Each semilocal functional has its own relaxations, and any other method is a single point on those of r²SCAN+rVV10. A barrier is its top over the starting state, so it leaves out the larger climb from any lower structure on the way. Barriers have no measured values. The nearest checks against measurements follow, for r²SCAN+rVV10. The steepest slope of a uniform reversal's energy against its polarisation, on the route where it's least, against the coercive fields along c of (111) HfO2 films with Ce, Y or Zr: 7.7 times as large on 5 values (mark 50%). This missed our marks. Films switch by nuclei and moving walls."], "members": [{"member": "Hf0.5Zr0.5O2", "r²SCAN+rVV10": 147.3, "r²SCAN": 161.4, "PBEsol": 147.8, "LDA": 141.7, "HSE06": 178.6}, {"member": "HfO2", "r²SCAN+rVV10": 164.1, "r²SCAN": 176.1, "PBEsol": 161.2, "LDA": 155.5, "HSE06": 193.6}, {"member": "ZrO2", "r²SCAN+rVV10": 129.4, "r²SCAN": 143.2, "PBEsol": 131.6, "LDA": 125.3, "HSE06": 162.8}], "agreement": {"margin": 2.0, "all methods": {"on_each_member's_sign": {"agree": 3, "disagree": 0}, "on_each_pair's_order": {"agree": 3, "disagree": 0}}, "r²SCAN against r²SCAN+rVV10": {"on_each_member's_sign": {"agree": 3, "disagree": 0}, "on_each_pair's_order": {"agree": 3, "disagree": 0}, "mean_difference": 13.3, "mean_absolute_difference_as_percent_of_the_mean_size": 9.1, "mean_absolute_difference_in_changes_between_members_as_percent_of_their_mean_size": 6.1}, "PBEsol against r²SCAN+rVV10": {"on_each_member's_sign": {"agree": 3, "disagree": 0}, "on_each_pair's_order": {"agree": 3, "disagree": 0}, "mean_difference": -0.0667, "mean_absolute_difference_as_percent_of_the_mean_size": 1.3, "mean_absolute_difference_in_changes_between_members_as_percent_of_their_mean_size": 14.7}, "LDA against r²SCAN+rVV10": {"on_each_member's_sign": {"agree": 3, "disagree": 0}, "on_each_pair's_order": {"agree": 3, "disagree": 0}, "mean_difference": -6.1, "mean_absolute_difference_as_percent_of_the_mean_size": 4.2, "mean_absolute_difference_in_changes_between_members_as_percent_of_their_mean_size": 13.0}, "HSE06 against r²SCAN+rVV10": {"on_each_member's_sign": {"agree": 3, "disagree": 0}, "on_each_pair's_order": {"agree": 3, "disagree": 0}, "mean_difference": 31.4, "mean_absolute_difference_as_percent_of_the_mean_size": 21.4, "mean_absolute_difference_in_changes_between_members_as_percent_of_their_mean_size": 11.2}}}, {"quantity": "the barrier on the lowest free path found, in meV per formula unit", "methods_and_checks": ["DFT, from structures that the learned potential PET-MAD proposed. Each semilocal functional has its own relaxations, and any other method is a single point on those of r²SCAN+rVV10. A barrier is its top over the starting state, so it leaves out the larger climb from any lower structure on the way. On a free path the rows of atoms needn't reverse in step, so its barrier depends on the cell's size. The main method is r²SCAN+rVV10. The other methods have only the saddle that is highest in the main one. Barriers have no measured values. The nearest checks against measurements follow, for r²SCAN+rVV10. The steepest slope of a uniform reversal's energy against its polarisation, on the route where it's least, against the coercive fields along c of (111) HfO2 films with Ce, Y or Zr: 7.7 times as large on 5 values (mark 50%). This missed our marks. Films switch by nuclei and moving walls."], "members": [{"member": "Hf0.5Zr0.5O2", "r²SCAN+rVV10": 48.1, "r²SCAN": 47.2, "PBEsol": 46.8, "LDA": 43.6, "HSE06": 45.1}, {"member": "HfO2", "r²SCAN+rVV10": 67.6, "r²SCAN": 65.4, "PBEsol": 63.4, "LDA": 62.7}, {"member": "ZrO2", "r²SCAN+rVV10": 33.5, "r²SCAN": 31.4, "PBEsol": 33.4, "LDA": 31.4, "HSE06": 30.8}]}, {"quantity": "the polarisation that reverses by the tetragonal structure, in μC/cm²", "methods_and_checks": ["DFT, from structures that the learned potential PET-MAD proposed. Each semilocal functional has its own relaxations, and any other method is a single point on those of r²SCAN+rVV10. The nearest checks against measurements follow, for r²SCAN+rVV10. The polarisation by the tetragonal route, against spontaneous ones inferred from Y-doped HfO2 films: 12% off on 3 values (mark 20%). This met our marks. That polarisation, against √3 times the remanent one of (111) HfO2 films with Ce, Y or Zr: 2.1 times as large on 5 values (mark 20%); the changes are 46% off; 2 of 2 go the right way. This missed our marks. A remanent value counts only the part of a film that is polar and switches."], "members": [{"member": "Hf0.5Zr0.5O2", "r²SCAN+rVV10": 51.7, "r²SCAN": 49.6, "PBEsol": 52.4, "LDA": 54.9}, {"member": "HfO2", "r²SCAN+rVV10": 51.9, "r²SCAN": 49.8, "PBEsol": 52.4, "LDA": 55.2}, {"member": "ZrO2", "r²SCAN+rVV10": 51.0, "r²SCAN": 48.8, "PBEsol": 52.0, "LDA": 54.3}], "agreement": {"margin": 0.3, "all methods": {"on_each_member's_sign": {"agree": 3, "disagree": 0}, "on_each_pair's_order": {"agree": 2, "disagree": 0, "too_close_to_tell": 1}}, "r²SCAN against r²SCAN+rVV10": {"on_each_member's_sign": {"agree": 3, "disagree": 0}, "on_each_pair's_order": {"agree": 2, "disagree": 0, "too_close_to_tell": 1}, "mean_difference": -2.13, "mean_absolute_difference_as_percent_of_the_mean_size": 4.1, "mean_absolute_difference_in_changes_between_members_as_percent_of_their_mean_size": 11.1}, "PBEsol against r²SCAN+rVV10": {"on_each_member's_sign": {"agree": 3, "disagree": 0}, "on_each_pair's_order": {"agree": 2, "disagree": 0, "too_close_to_tell": 1}, "mean_difference": 0.733, "mean_absolute_difference_as_percent_of_the_mean_size": 1.4, "mean_absolute_difference_in_changes_between_members_as_percent_of_their_mean_size": 55.6}, "LDA against r²SCAN+rVV10": {"on_each_member's_sign": {"agree": 3, "disagree": 0}, "on_each_pair's_order": {"agree": 2, "disagree": 0, "too_close_to_tell": 1}, "mean_difference": 3.27, "mean_absolute_difference_as_percent_of_the_mean_size": 6.3, "mean_absolute_difference_in_changes_between_members_as_percent_of_their_mean_size": 11.1}}}, {"quantity": "the polarisation that reverses across the cation planes, in μC/cm²", "methods_and_checks": ["DFT, from structures that the learned potential PET-MAD proposed. Each semilocal functional has its own relaxations, and any other method is a single point on those of r²SCAN+rVV10. The nearest checks against measurements follow, for r²SCAN+rVV10. The polarisation by the tetragonal route, against spontaneous ones inferred from Y-doped HfO2 films: 12% off on 3 values (mark 20%). This met our marks. That polarisation, against √3 times the remanent one of (111) HfO2 films with Ce, Y or Zr: 2.1 times as large on 5 values (mark 20%); the changes are 46% off; 2 of 2 go the right way. This missed our marks. A remanent value counts only the part of a film that is polar and switches."], "members": [{"member": "Hf0.5Zr0.5O2", "r²SCAN+rVV10": 69.9, "r²SCAN": 71.5, "PBEsol": 69.5, "LDA": 68.9}, {"member": "HfO2", "r²SCAN+rVV10": 70.6, "r²SCAN": 72.2, "PBEsol": 70.2, "LDA": 69.5}, {"member": "ZrO2", "r²SCAN+rVV10": 69.6, "r²SCAN": 71.3, "PBEsol": 69.1, "LDA": 68.6}], "agreement": {"margin": 0.3, "all methods": {"on_each_member's_sign": {"agree": 3, "disagree": 0}, "on_each_pair's_order": {"agree": 2, "disagree": 0, "too_close_to_tell": 1}}, "r²SCAN against r²SCAN+rVV10": {"on_each_member's_sign": {"agree": 3, "disagree": 0}, "on_each_pair's_order": {"agree": 2, "disagree": 0, "too_close_to_tell": 1}, "mean_difference": 1.63, "mean_absolute_difference_as_percent_of_the_mean_size": 2.3, "mean_absolute_difference_in_changes_between_members_as_percent_of_their_mean_size": 10.0}, "PBEsol against r²SCAN+rVV10": {"on_each_member's_sign": {"agree": 3, "disagree": 0}, "on_each_pair's_order": {"agree": 2, "disagree": 0, "too_close_to_tell": 1}, "mean_difference": -0.433, "mean_absolute_difference_as_percent_of_the_mean_size": 0.6, "mean_absolute_difference_in_changes_between_members_as_percent_of_their_mean_size": 10.0}, "LDA against r²SCAN+rVV10": {"on_each_member's_sign": {"agree": 3, "disagree": 0}, "on_each_pair's_order": {"agree": 2, "disagree": 0, "too_close_to_tell": 1}, "mean_difference": -1.03, "mean_absolute_difference_as_percent_of_the_mean_size": 1.5, "mean_absolute_difference_in_changes_between_members_as_percent_of_their_mean_size": 10.0}}}]}